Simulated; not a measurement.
{"step": "TiI4* + AlH3* → AlH3I* + TiI3*", "face": "γ-TiAl(110)", "about": "Part of a network of reactions for the thermal atomic layer deposition of TiAl on itself. The slab was cut from the crystal at rev-vdW-DF2's lattice (a = 2.808, c = 4.064 Å), and is 8.4 Å thick, with its lowest 57% of atoms held and Al outermost. Its indices are those of the usual four-atom cell, whose a is √2 times that one. In rev-vdW-DF2 it had the lowest surface energy, by only 1 to 3%, of 8 endings of 5 low-index faces that aren't polar, each in its smallest cell, at chemical potentials midway between those of the film's equilibria with its two neighbouring solids. In rev-vdW-DF2's tests of this slab with Cl, CO and an adatom, a finer k-mesh than the energies' moved an energy of adsorption by up to 0.02 eV (1.3%), a wider cell (where the site was the same) by 0.02 eV (1.4%), and more held layers by 0.09 eV (6.0%), where the percentages are of those energies' mean size. The film is taken to be this form of the crystal, though it may grow in another, or be amorphous. The clean slab has no moment in rev-vdW-DF2, but r²SCAN+rVV10 has a magnetic state that is 5 meV an atom lower, which isn't used.", "method": "Plane-wave PAW DFT in our DFT code. rev-vdW-DF2 made the structures and vibrations, from starts that learned potentials proposed, and r²SCAN+rVV10, optB88-vdW and RPBE are single points on those structures. optB88-vdW is close kin to rev-vdW-DF2, so their agreement shows little, and RPBE has no dispersion, so it binds large fragments too weakly. A star marks what is adsorbed. Each fragment is alone in its cell on a clean face, where a film that grows is crowded and rough. Energies are electronic, with no zero-point energy unless they say so. The slab is Al48Ti36, with its lowest 48 atoms held, in a cell of 1.37 nm² by 27.5 Å, with a dipole correction. Its k-mesh is 2×2 shifted for structures and 3×3 for energies, which are extrapolated from a Gaussian smearing of 0.2 eV. Each energy had a search for lower electronic states. rev-vdW-DF2's also tested for a magnet, and the other methods have spin only where it found one. Wavenumbers are with the slab held still, so by the reduced mass the stretch of a bond to one of its atoms is too low, by up to about half where that atom is much the lighter. Reactants and products are each at their lowest found, and apart, from runs that aren't among those timed here. For a metal complex that any cycle doses, a whole silane, H2, O2, O3 and N2O, that is only among the forms in which it lands from the gas. Atoms count as bonded within 1.22 times the sum of their covalent radii plus 0.1 Å, and hollows of different stacking aren't told apart.", "search": "The learned potential PET-MAD began 36 scans and 80 guesses with the bonds half made, and refined the lowest. Another learned potential climbed from 32 copies of the lowest tops. DFT tried 3 of the lowest paths, and a lower one may exist. Moves between sites and conformers are taken to be faster than the step. One calculator jumped between all these structures, which is the likely cause of any warning on its trajectory's energy.", "known_errors": ["Against 15 barriers of small molecules on Ru, Rh, Ir and NiAl, derived from measurements (three are those of functionals that match molecular beams, one of them RPBE), the mean absolute error was 0.41 eV (46% of the mean size) in rev-vdW-DF2, 0.50 (55%) in r²SCAN+rVV10, 0.35 (39%) in optB88-vdW and 0.16 (18%) in RPBE. On average rev-vdW-DF2 put the 7 from the gas 0.56 eV (77%) too low, the 5 splittings on the surface 0.29 eV (31%) too low and the 3 recombinations 0.28 eV (22%) too high. In rev-vdW-DF2, 29 differences between them of over 0.2 eV (0.87 on average) were 58% off, and 86% had the right sign. So rev-vdW-DF2 missed our pass mark (0.2 eV and 25%, with differences under 50% off and 85% right in sign). RPBE met it. Trends between faces are barely tested. No measured case had a halogen, a precursor or a large ligand, or was on Mo or a silicide.", "In all 26 whole reactions that were checked against tabulated enthalpies (of metal halides, carbonyls and RuO₄), all four methods put the way from the gaseous precursor to the film too far uphill, by a mean 1.6 to 1.9 eV a molecule (47% to 57% of the mean size). Their spread doesn't show this error, and how it's shared among the steps is unknown.", "A random 162 steps were searched again on PET-MAD alone, about three times as hard and from another seed. In rev-vdW-DF2 its top was over 0.1 eV lower (about 14% of a typical barrier) in 24, and that much higher in 11. Only 10 of the lower ones were converged saddles that lead to the products, and those were at most 0.5 eV lower.", "As a test of the program alone, VASP made r²SCAN+rVV10 single points on the same structures for 1099 steps of smaller fragments without spin. Its barriers differed from our DFT code's by a mean 0.004 eV (0.6% of their mean size), and by at most 0.03."], "outcome": "On the lowest proposed path DFT couldn't converge this step's saddle, so the barrier is only an estimate, which may be too high or too low. The top is no stationary point: DFT relaxed it with its reacting coordinates held where PET-MAD's path was highest, and with springs on any other bond within the adsorbate that was about to part. ", "reaction_energy_eV": {"rev-vdW-DF2": -1.95, "r²SCAN+rVV10": -2.16, "optB88-vdW": -1.83, "RPBE": -1.6, "range": "0.56 eV, 30% of their mean size (0.33 eV without RPBE)", "signs": "agree"}, "in_rev-vdW-DF2": {"apart": {"TiI4*": "I to 1 Al (×3)", "AlH3*": "Al to 2 Al and 2 Ti; H to 1 Al; H to 1 Al and 1 Ti", "AlH3I*": "Al to 4 Al and 1 Ti; H to 1 Al (×2); H to 2 Ti", "TiI3*": "Ti to 4 Al and 1 Ti; I to 1 Al (×3)"}, "at_the_top": {"bonds_to_the_slab_Å": {"I4–Al(s)": [2.79], "I5–Al(s)": [2.98], "Al6–Al(s)": [2.6, 2.64, 3.04, 3.11], "Al6–Ti(s)": [2.69], "H7–Al(s)": [1.78], "H9–Al(s)": [1.8]}, "own_bonds_Å": {"Ti1–I2": 2.6, "Ti1–I3": 2.55, "Ti1–I4": 2.9, "Ti1–I5": 2.68, "Al6–H7": 1.78, "Ti1–H8": 1.82, "Al6–H8": 1.65, "Al6–H9": 1.75}, "bader_charge_e": -1.63, "bader_charges_e": {"Ti1": 1.54, "I2": -0.46, "I3": -0.39, "I4": -0.6, "I5": -0.53, "Al6": 1.21, "H7": -0.85, "H8": -0.68, "H9": -0.86}, "work_function_eV": {"clean": 4.29, "with_it": 4.8}, "d_band_centre_of_the_bonded_atoms_when_clean_eV": 1.13, "moment_of_the_cell_μB": 0.29, "largest_move_of_a_slab_atom_Å": 0.18, "wavenumbers_cm-1": "9i 12 18 24 33 41 43 56 59 76 92 97 169 199 228 251 258 301 474 533 591 643 1068 1126 1218 1267 1875", "structure_Å": "Ti1 0.00 0.00 4.03; I2 0.45 2.42 4.87; I3 -0.12 -1.63 5.99; I4 2.63 -0.19 2.84; I5 -2.44 0.29 2.96; Al6 0.16 -2.13 1.39; H7 -1.26 -3.12 1.80; H8 -0.01 -1.39 2.85; H9 1.53 -3.13 1.82; Al(s) 2.18 -0.26 0.09; Al(s) -1.94 -0.26 0.07; Ti(s) 0.13 -1.65 -1.26; Al(s) 2.22 -3.13 0.15; Al(s) -1.96 -3.11 0.17"}}, "notes": ["TiI4* is taken as it lands from the gas, with no full bond from its Ti to the slab. A form with one may be much lower, and may be the one in which it lands on another face.", "Past the top further bonds part, to give TiHI3* + AlH2I*, so the path doesn't end at the equation's products, and any backward rate follows only from detailed balance.", "In r²SCAN+rVV10 the top lies below the reactants or the products, so the barrier is only the rise to the higher of those."], "doubts": ["Some of these results are doubtful; see the notes after them."], "notes_on_the_results": {"doubts": ["TiI4* has a moment, but r²SCAN+rVV10 would make the whole slab a magnet. So that method ran without spin, and its energy includes rev-vdW-DF2's change with spin, of -0.06 eV.", "TiI4* has a moment in RPBE that differs from rev-vdW-DF2's by over 2 μB, so that energy may include the slab's own magnetism.", "AlH3I* is 0.12 eV higher in rev-vdW-DF2 in the lowest pose found with no bond past the usual limit.", "The top has a moment, but r²SCAN+rVV10 would make the whole slab a magnet. So that method ran without spin, and its energy includes rev-vdW-DF2's change with spin, of -0.01 eV.", "The top has a moment in RPBE that differs from rev-vdW-DF2's by over 2 μB, so that energy may include the slab's own magnetism."]}, "run_times": ["a search for a fragment's poses with the learned potential PET-MAD (89 atoms): 401 s on 16 vCPUs (AMD EPYC).", "a search for a step's saddles with the learned potential PET-MAD (93 atoms): 3,212 s on 16 vCPUs (AMD EPYC).", "rev-vdW-DF2 search for a saddle and its ends in our DFT code, with the learned potential PET-MAD choosing the steps (93 atoms): 6,402 s on 16 vCPUs (AMD EPYC).", "rev-vdW-DF2 relaxation of a slab in our DFT code (84 atoms): 24 s on 16 vCPUs (AMD EPYC).", "rev-vdW-DF2 single point on a slab in our DFT code, with a search for lower electronic states, 4 runs (84 to 93 atoms): 22 to 819 s each on 16 vCPUs (AMD EPYC, Intel Xeon).", "r²SCAN+rVV10 single point on a slab in our DFT code, with a search for lower electronic states, 2 runs (84 to 93 atoms): 122 to 266 s each on 16 vCPUs (AMD EPYC, Intel Xeon).", "optB88-vdW single point on a slab in our DFT code, with a search for lower electronic states, 2 runs (84 to 93 atoms): 37 to 297 s each on 16 vCPUs (AMD EPYC).", "RPBE single point on a slab in our DFT code, with a search for lower electronic states, 2 runs (84 to 93 atoms): 27 to 594 s each on 16 vCPUs (AMD EPYC).", "searches for saddles and their ends with a learned potential, and not DFT (93 atoms): 25 s on one shared H100.", "rev-vdW-DF2 force constants of an adsorbate by finite differences in our DFT code, 2 runs (93 atoms): 574 to 2,160 s each on 16 vCPUs (AMD EPYC, Intel Xeon)."]}